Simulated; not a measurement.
{"formula": "BaTiTeO6", "space_group": "P312", "property": "Seebeck coefficient against doping and temperature", "of": {"carriers": "electrons"}, "method": {"name": "Boltzmann equation at a constant relaxation time, on HSE06's bands with spin–orbit coupling, as our own script fitted them to its levels and r²SCAN's", "program": "The DFT code and BoltzTraP2 26.3.1", "known_error": "In our only tests with gaps over 1 eV in r²SCAN, on three oxides and TiCoSb, whose gaps reach 2.2 eV, it fell short of all 14 measured coefficients, typically by a third."}, "notes": ["BoltzTraP2 interpolated the bands from 86 k-points that symmetry leaves distinct, and misses further points near the edges by about 1 meV.", "Each mass is that of one parabolic band with as many electrons and the same conductivity or Seebeck coefficient.", "While one sign of carrier conducts, the coefficient depends on how the relaxation time changes with energy, and not on its length. The second set of values has scattering in proportion to the density of states, which in doped crystals missed measurements by more, nearly always falling short, and sometimes had the wrong sign.", "The highest power factor is sought among the dopings of 10¹⁷ to 10²¹ per cm³ that give the coefficient the carriers' own sign, and leave the Fermi level within 0.5 eV of the gap.", "Doping only moves the Fermi level in the static crystal's bands, which is crude at 10²¹ per cm³. Phonon drag and polarons are left out, and whether the crystal can be so doped or so heated isn't calculated.", "The remaining notes are on the crystal's structure and ground state.", "The gap in r²SCAN is typically 20 to 30% too narrow, by our tests."], "caution": "Some of these results are doubtful; see the notes after them.", "structure": {"cell": {"a": 5.233, "c": 5.748}, "sites": [["Ba", "1a", 0, 0, 0], ["Ti", "1d", "1/3", "2/3", 0.5], ["Te", "1f", "2/3", "1/3", 0.5], ["O", "6l", 0.3937, 0.0057, 0.6904]], "relaxed_in": "r²SCAN", "starting_structure": "a calculated one, made by putting other elements into a structure from the Materials Project or the Crystallography Open Database and relaxing it with the learned potential PET-OMat"}, "values": {"net_doping_per_cm3": [1e+18, 1e+19, 1e+20, 1e+21], "seebeck_coefficient_microvolt_per_K": {"300 K": [-493, -298, -129, -34], "600 K": [-595, -398, -211, -65], "900 K": [-651, -453, -260, -91]}, "seebeck_coefficient_with_scattering_by_density_of_states_microvolt_per_K": {"300 K": [-430, -237, -77, -22], "600 K": [-526, -330, -147, -39], "900 K": [-586, -388, -199, -55]}, "seebeck_coefficient_by_axis_microvolt_per_K": {"a": {"300 K": [-494, -300, -132, -35], "600 K": [-599, -402, -214, -67], "900 K": [-655, -457, -263, -93]}, "c": {"300 K": [-475, -280, -105, 17], "600 K": [-550, -352, -159, 12], "900 K": [-588, -390, -193, -6]}}, "conductivity_over_relaxation_time_1e18_per_ohm_m_s": {"300 K": [0.033, 0.33, 3.0, 22], "600 K": [0.029, 0.29, 2.8, 21], "900 K": [0.026, 0.26, 2.5, 20]}, "conductivity_over_relaxation_time_by_axis_1e18_per_ohm_m_s": {"a": {"300 K": [0.045, 0.44, 4.2, 32], "600 K": [0.04, 0.4, 3.9, 31], "900 K": [0.036, 0.36, 3.5, 29]}, "c": {"300 K": [0.0093, 0.091, 0.76, 1.6], "600 K": [0.0064, 0.063, 0.55, 1.5], "900 K": [0.0044, 0.044, 0.39, 1.4]}}, "fermi_level_above_the_conduction_band_bottom_eV": {"300 K": [-0.08, -0.02, 0.07, 0.27], "600 K": [-0.23, -0.11, 0.03, 0.27], "900 K": [-0.4, -0.22, -0.03, 0.25]}, "conductivity_mass_in_electron_masses": {"300 K": [0.86, 0.87, 0.93, 1.3], "600 K": [0.98, 0.98, 1.0, 1.3], "900 K": [1.1, 1.1, 1.1, 1.4]}, "seebeck_mass_in_electron_masses": {"300 K": [0.99, 1.0, 1.1, 1.1], "600 K": [1.1, 1.1, 1.1, 1.1], "900 K": [1.1, 1.1, 1.1, 1.1]}, "highest_power_factor_over_relaxation_time_1e10_W_per_m_K2_s": {"300 K": 5.1, "600 K": 14, "900 K": 21}, "doping_at_that_power_factor_per_cm3": {"300 K": 1e+20, "600 K": 3e+20, "900 K": 4e+20}, "seebeck_coefficient_at_that_power_factor_microvolt_per_K": {"300 K": -118, "600 K": -144, "900 K": -162}, "gap_of_these_bands_eV": 4.15}, "ground_state": {"method": "r²SCAN", "program": "dft", "energy_above_hull_meV_per_atom": 0, "magnetic_order": "none"}, "notes_on_the_results": {"notes": ["The bands are r²SCAN's, corrected by a fit to HSE06's own levels at 43 k-points. Near the edges the fit misses a point that is left out of it by about 3 meV, on average.", "The bands have a gap of 4.15 eV, against a gap of 2.96 eV in r²SCAN with spin–orbit coupling.", "Within 0.3 eV of their bottom, the conduction bands have minima at Γ (one valley).", "The values without an axis are for grains of all orientations side by side. It can conduct under 5% as well along c as it does at best, so the coefficient there is of little use."]}, "run_times": {"this_property": ["r²SCAN+SOC single point with band energies, 3 runs (9 atoms, 81 k-points): from 8 s (bands at 25 k-points) to 12 s (bands at 49 k-points) on 16 vCPUs (AMD EPYC), summing to 32 s.", "r²SCAN+SOC single point with band energies (9 atoms, 81 k-points, bands at 9 k-points): 20 s on 4 vCPUs (AMD EPYC).", "Gaussian-process model of a hybrid's correction to the bands, 3 runs: 1 to 2 s each on 4 vCPUs (AMD EPYC), summing to 5 s.", "HSE06+SOC single point with band energies, 2 runs (9 atoms, 48 k-points, light settings): 2.1 min (bands at 15 k-points) and 2.4 min (bands at 19 k-points) on 16 vCPUs (AMD EPYC).", "BoltzTraP2, band interpolation and Boltzmann transport (9 atoms, 18 bands, 86 irreducible k-points): 12 s on 4 vCPUs (AMD EPYC).", "BoltzTraP2, band interpolation and search for valleys (9 atoms, 18 bands, 86 irreducible k-points): 3 s on 4 vCPUs (AMD EPYC).", "Together these used 84 vCPU-minutes."]}}